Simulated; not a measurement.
{"formula": "BaYZn3GaO7", "space_group": "P6_3mc", "property": "Pockels effect", "method": {"name": "r²SCAN perturbation theory for χ⁽²⁾, the Raman tensors, the Born charges and the vibrations at Γ, in a clamped cell at 0 K and at low optical frequency", "program": "The DFT code, with our own scripts for combining those by Veithen, Gonze and Ghosez's formula", "known_error": "In our tests of χ⁽²⁾, from which the electrons' part follows, on 17 crystals with gaps over 1.5 eV in r²SCAN, a main entry was typically 15% from the one measured with infrared light and at worst 3 times it, in NaNO₂, and small entries were far rougher."}, "notes": ["The electrons' response keeps r²SCAN's own gap, which is about 2.9 eV on its k-mesh, though a mesh can miss the band edges. The electrons' part of r doesn't rest on the vibrations, and is given for its own best directions.", "r²SCAN can make the gap of an oxide of Zn far too narrow and the electrons' response too large, as in our tests it made ZnO's d₃₃ three times what Zu et al. (arXiv:2304.14532) measured.", "The remaining notes are on the crystal's structure and ground state.", "The gap in r²SCAN is typically 20 to 30% too narrow, by our tests."], "values": {"largest_r_pm_per_V": null, "largest_n3r_pm_per_V": null, "largest_n3r_over_the_permittivity_along_the_field_pm_per_V": null, "largest_electrons_part_pm_per_V": 0.58, "refractive_indices_for_light_polarised": {"across c": 1.942, "along c": 1.943}}, "structure": {"cell": {"a": 6.336, "c": 10.304}, "sites": [["Ba", "2b", "1/3", "2/3", 0], ["Y", "2b", "1/3", "2/3", 0.3488], ["Zn", "6c", 0.1708, 0.8292, 0.6643], ["Ga", "2a", 0, 0, 0.4137], ["O", "2a", 0, 0, 0.2326], ["O", "6c", 0.1588, 0.8412, 0.4719], ["O", "6c", 0.4929, 0.5071, 0.2144]], "relaxed_in": "r²SCAN", "starting_structure": "a calculated one from the Materials Project"}, "ground_state": {"method": "r²SCAN", "program": "dft", "energy_above_hull_meV_per_atom": 0, "magnetic_order": "none"}, "notes_on_the_results": {"notes": ["No r is given. A vibration at Γ is imaginary, at 63i cm⁻¹, so in r²SCAN the crystal would distort, unless zero-point motion or heat holds it. The ions' response is given only at a minimum. That vibration's kinetic energy is 85% O and 15% Zn. Moving the atoms along the vibration at 63i cm⁻¹ would lower the space group to P31c."]}, "run_times": {"this_property": ["r²SCAN DFPT Raman tensors and χ⁽²⁾ with their ground state (26 atoms, 48 k-points, further k-points of its own for the field's response): 2.8 min on 16 vCPUs (AMD EPYC).", "r²SCAN DFPT Γ-point phonons, permittivity and Born charges with their ground state (26 atoms, 75 k-points, further k-points of its own for the field's response): 2.0 min on 16 vCPUs (AMD EPYC).", "Together these used 76 vCPU-minutes."]}}